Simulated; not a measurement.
{"formula": "Mg2V4O9", "space_group": "C2/c", "property": "electric field gradients and quadrupole couplings", "method": {"name": "r²SCAN+U (U = 1 eV on V)", "program": "dft", "known_error": "In our tests on 74 crystals, none a known magnet or with a U, 83 quadrupole couplings lay typically 10% from the measured ones, but small ones can be far off, and in four salts with nearly degenerate d orbitals Fe's Mössbauer splittings were mostly 1.6 to 3 times too large."}, "notes": ["The gradients are for atoms at rest. Vzz is the tensor's principal value of largest size. A coupling is the size of eQVzz/h, for the isotope's tabulated quadrupole moment Q (Stone, IAEA, INDC(NDS)-0833, 2021). A site's number counts its element's sites in the structure's order.", "At Mg, O1, O2, O3, O4 and O5, a coarser mesh of k-points may change the gradient by up to a quarter, or by 0.04 × 10²¹ V/m² where it is small.", "The gradients are those of the magnetic state, whose order, uneven filling of the orbitals or slight distortion can give a site a gradient or an asymmetry that the structure's symmetry forbids. Where it makes a site's atoms differ, the largest is given. An NQR line leaves out the hyperfine field of that order, which would split it.", "The remaining notes are on the crystal's structure and ground state.", "r²SCAN+U can choose the wrong magnetic order, or give one to a crystal that really has none."], "caution": "Some of these results are doubtful; see the notes after them.", "structure": {"cell": {"a": 8.721, "b": 4.981, "c": 13.719, "beta": 90.66}, "sites": [["Mg", "8f", 0.0012, -0.0075, 0.3526], ["V", "8f", 0.1666, 0.4865, 0.0178], ["V", "8f", 0.1665, 0.5087, 0.8134], ["O", "4e", 0, 0.3135, 0.25], ["O", "8f", 0.0169, 0.3646, 0.9186], ["O", "8f", 0.1609, 0.1694, 0.7504], ["O", "8f", 0.1719, 0.2009, 0.4198], ["O", "8f", 0.1828, 0.1642, 0.0844]], "relaxed_in": "r²SCAN+U (U = 1 eV on V)", "starting_structure": "a calculated one from the Alexandria database"}, "values": {"sites": {"Mg": {"Vzz_1e21_V_per_m2": 0.51, "asymmetry": 0.94, "isotope": "25Mg", "quadrupole_coupling_size_MHz": 2.44, "highest_NQR_line_MHz": 0.652}, "V1": {"Vzz_1e21_V_per_m2": 5.89, "asymmetry": 0.38, "Vzz_axis": "towards a neighbouring O", "isotope": "51V", "quadrupole_coupling_size_MHz": 7.4, "highest_NQR_line_MHz": 1.56}, "V2": {"Vzz_1e21_V_per_m2": -6.74, "asymmetry": 0.75, "Vzz_axis": "at 43° to its shortest bond (to O)", "isotope": "51V", "quadrupole_coupling_size_MHz": 8.48, "highest_NQR_line_MHz": 1.71}, "O1": {"Vzz_1e21_V_per_m2": 2.6, "asymmetry": 0.53, "isotope": "17O", "quadrupole_coupling_size_MHz": 1.61, "highest_NQR_line_MHz": 0.46}, "O2": {"Vzz_1e21_V_per_m2": -3.01, "asymmetry": 0.94, "isotope": "17O", "quadrupole_coupling_size_MHz": 1.86, "highest_NQR_line_MHz": 0.498}, "O3": {"Vzz_1e21_V_per_m2": 3.21, "asymmetry": 0.82, "isotope": "17O", "quadrupole_coupling_size_MHz": 1.99, "highest_NQR_line_MHz": 0.542}, "O4": {"Vzz_1e21_V_per_m2": -4.28, "asymmetry": 0.34, "isotope": "17O", "quadrupole_coupling_size_MHz": 2.65, "highest_NQR_line_MHz": 0.776}, "O5": {"Vzz_1e21_V_per_m2": -3.07, "asymmetry": 0.26, "isotope": "17O", "quadrupole_coupling_size_MHz": 1.9, "highest_NQR_line_MHz": 0.563}}}, "ground_state": {"method": "r²SCAN+U", "program": "dft", "energy_above_hull_meV_per_atom": 43, "magnetic_order": "ferromagnetic"}, "notes_on_the_results": {"notes": ["By Löwdin's projections, V1's d orbitals hold 3.22 electrons, and dxy + dx²−y² − (dxz + dyz)/2 − dz² is +0.44, with z along the axis of Vzz; V2's d orbitals hold 3.23 electrons, and dxy + dx²−y² − (dxz + dyz)/2 − dz² is −0.41, with z along the axis of Vzz. These counts move charge from anions to cations, so they compare only between sites with like neighbours, and to about 0.03 electron. A positive imbalance makes Vzz more positive, but uneven p orbitals, which aren't counted, often outweigh it.", "Where the asymmetry is near 1, Vzz's sign and axis say little.", "The remaining notes are on the crystal's structure and ground state.", "The electrons with a U may settle in several states, and this is the lowest that a search found in this cell.", "The crystal comes out as a metal with its U, which suits insulators: a U favours moments, and an order of charges or orbitals that would open a gap can be missed."]}, "run_times": {"this_property": ["r²SCAN+U single point with electric field gradients, 2 runs (30 atoms, spin-polarised): 63 s (192 k-points) and 2.7 min (384 k-points) on 16 vCPUs.", "r²SCAN+U single point (30 atoms, 300 k-points, spin-polarised): 1.7 min on 16 vCPUs (AMD EPYC).", "Together these used 86 vCPU-minutes."]}}